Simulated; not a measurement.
{"formula": "Y2Pt4InAl", "space_group": "P-3m1", "property": "optical response and colour of a metal", "method": {"name": "r²SCAN", "program": "dft", "known_error": "In our tests on 21 metals, its reflectance near 633 nm missed the measured one by 4 percentage points in the median, but by 19 to 28 in copper, TiN and AuAl₂, and in an earlier test by 38 in VN."}, "notes": ["The spectrum is that of independent particles, without local fields or spin–orbit coupling. The free electrons' damping isn't calculated, but taken as 0.1 eV. The transitions between bands are smeared by 0.1 eV, and their lifetimes, which would smooth peaks and dips, are left out.", "A reflectance is a flat surface's at normal incidence, and the colour is that of its mirror reflection in daylight. They and ε are means over polarisations. The film is free-standing and has that mean ε, and the sunlight is AM1.5G. The sphere is far smaller than the wavelength, and a value for a range is a mean over photon energy. The dip is the lowest clear local minimum from 390 to 750 nm, and its place is only rough.", "The lowest plasmon is taken as the first energy at which ε₁ rises through zero with an ε₂ under 2, or under 5 if that zero is sharp. The strongest peak of energy loss can lie far higher. Over 8 eV ε₁ often grazes zero, so the plasmon can be many eV wide, and another zero could have counted. Its energy hasn't been tested against measurement."], "structure": {"cell": {"a": 4.428, "c": 9.164}, "sites": [["Y", "2d", "1/3", "2/3", 0.2539], ["Pt", "2d", "1/3", "2/3", 0.58], ["Pt", "2d", "1/3", "2/3", 0.9036], ["In", "1a", 0, 0, 0], ["Al", "1b", 0, 0, 0.5]], "relaxed_in": "r²SCAN", "starting_structure": "a calculated one from the Open Quantum Materials Database"}, "values": {"unscreened_plasma_energy_of_free_electrons_eV": 4.75, "least_unscreened_plasma_energy_over_polarisations_eV": 3.96, "polarisation_of_plasmon_and_onset": "across c", "lowest_plasmon_eV": 12.85, "interband_onset_eV": null, "reflectance_percent": {"450 nm": 45, "550 nm": 49, "633 nm": 56, "650 nm": 56}, "permittivity_at_633_nm": {"ε1": -3.8, "ε2": 13}, "dip_in_reflectance": {"wavelength_nm": 410, "reflectance_percent": 38}, "interband_ε2": {"0.5 eV": 77, "0.75 eV": 53, "1 eV": 29, "1.25 eV": 24, "1.5 eV": 18, "2 eV": 13, "3 eV": 8.8, "5 eV": 7.5}, "plasmonic_quality_−ε1/ε2_at_633_nm": 0.29, "colour_CIELAB": {"L*": 76, "a*": 3, "b*": 7, "C*": 7}, "sunlight_absorbed_by_an_opaque_piece_percent": 39, "daylight_through_a_10_nm_film_percent": 35, "width_of_hyperbolic_range_eV": 0.0, "absorption_of_a_small_sphere_in_water_um2_per_um3": {"400 to 700 nm": 22, "700 to 1350 nm": 5.4}, "mean_interband_ε2_from_800_to_2500_nm": 39}, "ground_state": {"method": "r²SCAN", "program": "dft", "energy_above_hull_meV_per_atom": 42, "magnetic_order": "none"}, "notes_on_the_results": {"notes": ["The free electrons' plasma energy is 4.75 eV (5.1 across c and 4.0 along c). The plasmon is given for light polarised across c, where the crystal conducts best. That polarisation's ε₁ first rises through zero at 2.56 eV, but with an ε₂ of 9.7 that is too damped to count as a plasmon. The lowest zero that is sharp, or has little loss, is the plasmon at 12.85 eV.", "Up to 8 eV, the mean ε₂ of the transitions between bands has a local peak of 9.0 at 5.3 eV. For light polarised across c, the ε₂ of the transitions between bands is already over 1 at 0.3 eV, the lowest energy that is looked at, so no onset is given. A clear window, in which it stays under 1 just above the plasmon, is looked for only where the plasmon lies under 5 eV.", "At 633 nm, by axis, ε is −6.5 + 11i across c and 1.6 + 17i along c. Depending on the polarisation, it reflects 59% across c and 50% along c, a contrast of 9 points.", "Between 0.5 and 5 eV, a small sphere of it in water absorbs with its most prominent peak at 4.12 eV, where its cross-section for each volume is 53 μm² per μm³ and ε is 0.36 + 4.5i for the polarisation that absorbs most. The sphere's plasmon needs ε₁ near −3.5 and a small ε₂.", "From 5.54 eV to 6.09 eV, ε₁ is negative for one polarisation and positive for another, and that is the widest of several such stretches. But to count as hyperbolic it has to be larger in size than ε₂ in both, and no such range is 0.05 eV wide. Within that stretch it comes nearest at 5.66 eV, where ε is −1.4 + 7.1i across c and 1.3 + 6.6i along c."]}, "run_times": {"this_property": ["r²SCAN single point with independent-particle optics (8 atoms, 450 k-points, 133 bands, k·p interpolation between the k-points): 62 s on 4 vCPUs (AMD EPYC)."]}}